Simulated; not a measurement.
{"formula": "Ho3TaO7", "space_group": "C222_1", "property": "Raman spectrum", "method": {"name": "harmonic modes at Γ, from force constants, Born charges and Raman tensors by perturbation theory in r²SCAN, with Placzek's formula for a powder's areas at 532 nm and 300 K, off resonance", "program": "Our DFT code, with our own scripts for the modes, their symmetries and their areas", "known_error": "In our tests on 40 insulators, half of 110 measured Raman lines were met within 1.4%, and nine in ten within 7%; the line of largest area was the one that is measured strongest in 8 of 10 crystals (whose spectra we took from memory), and no efficiency was set against a measured one."}, "notes": ["Strongest means of largest area. Widths aren't calculated, and a narrow line may stand taller.", "Only a few kinds of bond are examined in naming a mode's motion, so it may also stretch others.", "Polar modes are given at their transverse frequencies, with only the Raman area that is scattered within about 15 cm⁻¹ of those. Their longitudinal and oblique waves scatter at other frequencies, and are left out of the lines, the total and the shares.", "Our tests of these vibrations against measurement had no crystal with a partly filled 4f shell in the core.", "Stability away from Γ wasn't calculated.", "The values leave out spin–orbit coupling.", "The remaining notes are on the crystal's structure and ground state.", "Ho is calculated as trivalent, with its 4f electrons held in the core, so their moment and levels are left out. Its PAW file is pslibrary's, regenerated with an added f projector that was set by agreement with VASP.", "The gap in r²SCAN is usually too narrow, but the 4f levels that are left out, above all Pr's and Tb's, can really lie inside a wide gap, and make the real one narrower still.", "The ground state's values with spin–orbit coupling are our DFT code's without it, plus the changes that VASP finds in r²SCAN, since our DFT code can't add it with our PAW files that hold 4f electrons in the core."], "structure": {"cell": {"a": 7.48, "b": 10.425, "c": 7.38}, "sites": [["Ho", "4a", 0.0354, 0, 0], ["Ho", "8c", 0.2322, 0.2679, 0.759], ["Ta", "4a", 0.5019, 0, 0], ["O", "4b", 0, 0.1292, 0.25], ["O", "4b", 0, 0.5699, 0.25], ["O", "4b", 0, 0.8607, 0.25], ["O", "8c", 0.1797, 0.371, 0.0448], ["O", "8c", 0.2063, 0.377, 0.4757]], "relaxed_in": "r²SCAN", "starting_structure": "a calculated one from the Materials Project"}, "values": {"lines_allowed_by_symmetry": 63, "strongest_line_cm-1": 801, "strongest_line_percent_of_area": 23, "strongest_line_efficiency_1e-9_per_cm_per_sr": 120, "total_efficiency_1e-9_per_cm_per_sr": 540, "lines": [{"frequency_cm-1": 70, "symmetry": "B1", "area_percent_of_strongest": 4, "kinetic_energy_and_motion": "Ho 79%"}, {"frequency_cm-1": 82, "symmetry": "A", "area_percent_of_strongest": 17, "kinetic_energy_and_motion": "Ho 91%"}, {"frequency_cm-1": 83, "symmetry": "B2", "area_percent_of_strongest": "<1", "kinetic_energy_and_motion": "Ho 69%, Ta 22%"}, {"frequency_cm-1": 87, "symmetry": "B3", "area_percent_of_strongest": "<1", "kinetic_energy_and_motion": "Ho 87%"}, {"frequency_cm-1": 92, "symmetry": "B1", "area_percent_of_strongest": 5, "kinetic_energy_and_motion": "Ta 52%, Ho 31%, O 17%"}, {"frequency_cm-1": 94, "symmetry": "A", "area_percent_of_strongest": 27, "kinetic_energy_and_motion": "Ho 78%, Ta 19%"}, {"frequency_cm-1": 103, "symmetry": "B1", "area_percent_of_strongest": "<1", "kinetic_energy_and_motion": "Ho 91%"}, {"frequency_cm-1": 119, "symmetry": "B3", "area_percent_of_strongest": 1, "kinetic_energy_and_motion": "Ho 87%"}, {"frequency_cm-1": 122, "symmetry": "B1", "area_percent_of_strongest": 3, "kinetic_energy_and_motion": "Ho 86%"}, {"frequency_cm-1": 124, "symmetry": "B2", "area_percent_of_strongest": 1, "kinetic_energy_and_motion": "Ho 49%, O 47%"}, {"frequency_cm-1": 129, "symmetry": "B1", "area_percent_of_strongest": 1, "kinetic_energy_and_motion": "Ho 76%"}, {"frequency_cm-1": 134, "symmetry": "A", "area_percent_of_strongest": 7, "kinetic_energy_and_motion": "Ho 97%"}, {"frequency_cm-1": 138, "symmetry": "B1", "area_percent_of_strongest": 2, "kinetic_energy_and_motion": "Ho 38%, Ta 36%, O 26%"}, {"frequency_cm-1": 150, "symmetry": "A", "area_percent_of_strongest": 8, "kinetic_energy_and_motion": "Ta 54%, Ho 24%, O 22%"}, {"frequency_cm-1": 157, "symmetry": "B1", "area_percent_of_strongest": 13, "kinetic_energy_and_motion": "Ta 49%, O 36%, Ho 16%"}, {"frequency_cm-1": 160, "symmetry": "B2", "area_percent_of_strongest": 2, "kinetic_energy_and_motion": "Ho 93%"}, {"frequency_cm-1": 167, "symmetry": "B3", "area_percent_of_strongest": 3, "kinetic_energy_and_motion": "Ho 63%, Ta 19%, O 18%"}, {"frequency_cm-1": 173, "symmetry": "B3", "area_percent_of_strongest": 1, "kinetic_energy_and_motion": "Ho 74%, O 15%"}, {"frequency_cm-1": 176, "symmetry": "B2", "area_percent_of_strongest": "<1", "kinetic_energy_and_motion": "Ho 73%, O 24%"}, {"frequency_cm-1": 179, "symmetry": "A", "area_percent_of_strongest": 7, "kinetic_energy_and_motion": "Ho 95%"}, {"frequency_cm-1": 198, "symmetry": "B2", "area_percent_of_strongest": "<1", "kinetic_energy_and_motion": "Ho 54%, Ta 27%, O 19%"}, {"frequency_cm-1": 202, "symmetry": "B2", "area_percent_of_strongest": "<1", "kinetic_energy_and_motion": "Ta 70%, O 23%"}, {"frequency_cm-1": 226, "symmetry": "B2", "area_percent_of_strongest": "<1", "kinetic_energy_and_motion": "Ho 72%, O 21%"}, {"frequency_cm-1": 239, "symmetry": "B1", "area_percent_of_strongest": 6, "kinetic_energy_and_motion": "O 90%"}, {"frequency_cm-1": 252, "symmetry": "B1", "area_percent_of_strongest": 3, "kinetic_energy_and_motion": "O 93%"}, {"frequency_cm-1": 259, "symmetry": "B3", "area_percent_of_strongest": 2, "kinetic_energy_and_motion": "O 88%"}, {"frequency_cm-1": 276, "symmetry": "A", "area_percent_of_strongest": 4, "kinetic_energy_and_motion": "O 87%"}, {"frequency_cm-1": 288, "symmetry": "B1", "area_percent_of_strongest": 19, "kinetic_energy_and_motion": "O 97%"}, {"frequency_cm-1": 291, "symmetry": "B2", "area_percent_of_strongest": 1, "kinetic_energy_and_motion": "O 93%"}, {"frequency_cm-1": 292, "symmetry": "B2", "area_percent_of_strongest": 4, "kinetic_energy_and_motion": "O 87%"}, {"frequency_cm-1": 306, "symmetry": "B3", "area_percent_of_strongest": 1, "kinetic_energy_and_motion": "O 88%"}, {"frequency_cm-1": 307, "symmetry": "B1", "area_percent_of_strongest": 2, "kinetic_energy_and_motion": "O 95%"}, {"frequency_cm-1": 313, "symmetry": "A", "area_percent_of_strongest": 29, "kinetic_energy_and_motion": "O 84%"}, {"frequency_cm-1": 317, "symmetry": "B3", "area_percent_of_strongest": "<1", "kinetic_energy_and_motion": "O 88%"}, {"frequency_cm-1": 317, "symmetry": "A", "area_percent_of_strongest": 7, "kinetic_energy_and_motion": "O 98%"}, {"frequency_cm-1": 332, "symmetry": "A", "area_percent_of_strongest": 12, "kinetic_energy_and_motion": "O 95%"}, {"frequency_cm-1": 345, "symmetry": "B3", "area_percent_of_strongest": 1, "kinetic_energy_and_motion": "O 93%"}, {"frequency_cm-1": 364, "symmetry": "B1", "area_percent_of_strongest": 8, "kinetic_energy_and_motion": "O 97%"}, {"frequency_cm-1": 365, "symmetry": "B3", "area_percent_of_strongest": 49, "kinetic_energy_and_motion": "O 100%"}, {"frequency_cm-1": 384, "symmetry": "B2", "area_percent_of_strongest": 10, "kinetic_energy_and_motion": "O 91%"}, {"frequency_cm-1": 388, "symmetry": "B2", "area_percent_of_strongest": 5, "kinetic_energy_and_motion": "O 77%, Ta 21%"}, {"frequency_cm-1": 400, "symmetry": "B3", "area_percent_of_strongest": 9, "kinetic_energy_and_motion": "O 99%"}, {"frequency_cm-1": 403, "symmetry": "B1", "area_percent_of_strongest": 4, "kinetic_energy_and_motion": "O 98%"}, {"frequency_cm-1": 411, "symmetry": "B2", "area_percent_of_strongest": "<1", "kinetic_energy_and_motion": "O 97%"}, {"frequency_cm-1": 430, "symmetry": "A", "area_percent_of_strongest": 21, "kinetic_energy_and_motion": "O 99%"}, {"frequency_cm-1": 437, "symmetry": "B3", "area_percent_of_strongest": "<1", "kinetic_energy_and_motion": "O 94%"}, {"frequency_cm-1": 457, "symmetry": "A", "area_percent_of_strongest": 8, "kinetic_energy_and_motion": "O 100%"}, {"frequency_cm-1": 475, "symmetry": "B1", "area_percent_of_strongest": "<1", "kinetic_energy_and_motion": "O 99%"}, {"frequency_cm-1": 478, "symmetry": "B2", "area_percent_of_strongest": "<1", "kinetic_energy_and_motion": "O 97%"}, {"frequency_cm-1": 490, "symmetry": "B1", "area_percent_of_strongest": 1, "kinetic_energy_and_motion": "O 100%"}, {"frequency_cm-1": 495, "symmetry": "B3", "area_percent_of_strongest": "<1", "kinetic_energy_and_motion": "O 99%"}, {"frequency_cm-1": 518, "symmetry": "B3", "area_percent_of_strongest": 1, "kinetic_energy_and_motion": "O 99%"}, {"frequency_cm-1": 527, "symmetry": "B1", "area_percent_of_strongest": 2, "kinetic_energy_and_motion": "O 97%; stretches Ta–O"}, {"frequency_cm-1": 545, "symmetry": "A", "area_percent_of_strongest": 5, "kinetic_energy_and_motion": "O 99%"}, {"frequency_cm-1": 570, "symmetry": "A", "area_percent_of_strongest": 11, "kinetic_energy_and_motion": "O 98%; stretches Ta–O"}, {"frequency_cm-1": 585, "symmetry": "B2", "area_percent_of_strongest": "<1", "kinetic_energy_and_motion": "O 97%"}, {"frequency_cm-1": 624, "symmetry": "B3", "area_percent_of_strongest": "<1", "kinetic_energy_and_motion": "O 99%"}, {"frequency_cm-1": 672, "symmetry": "B2", "area_percent_of_strongest": "<1", "kinetic_energy_and_motion": "O 98%; stretches Ta–O"}, {"frequency_cm-1": 681, "symmetry": "B1", "area_percent_of_strongest": "<1", "kinetic_energy_and_motion": "O 99%; stretches Ta–O"}, {"frequency_cm-1": 693, "symmetry": "B3", "area_percent_of_strongest": "<1", "kinetic_energy_and_motion": "O 99%; stretches Ta–O"}, {"frequency_cm-1": 723, "symmetry": "B1", "area_percent_of_strongest": 3, "kinetic_energy_and_motion": "O 99%; stretches Ta–O"}, {"frequency_cm-1": 801, "symmetry": "A", "area_percent_of_strongest": 100, "kinetic_energy_and_motion": "O 100%; stretches Ta–O"}, {"frequency_cm-1": 898, "symmetry": "B3", "area_percent_of_strongest": "<1", "kinetic_energy_and_motion": "O 100%; stretches Ta–O"}], "optical_modes_by_where_symmetry_allows_them": {"Raman": "14A", "Raman and infrared": "18B1 + 15B2 + 16B3"}, "mean_electronic_permittivity": 4.21}, "ground_state": {"method": "r²SCAN", "program": "our DFT code", "energy_above_hull_meV_per_atom": 0, "magnetic_order_without_4f_moments": "none"}, "notes_on_the_results": {"notes": ["In the vibration at 801 cm⁻¹, with the largest move of an atom taken as 0.1 Å, the first-order changes of length include +0.01 to +0.10 Å for Ta–O (1.92 to 2.03 Å long, and changing most at 1.92) and −0.08 to 0.00 Å for Ho–O (2.19 to 2.42 Å long, and changing most at 2.24).", "For the three strongest lines, the sites with at least 15% of the kinetic energy are: O4 (67%) and O5 (32%) in the A line at 801 cm⁻¹; O4 (43%), O5 (34%) and O3 (18%) in the B3 line at 365 cm⁻¹; O4 (63%) in the A line at 313 cm⁻¹. An element's sites are numbered in the structure's order."]}, "run_times": {"this_property": ["Our DFT code, r²SCAN DFPT Γ-point phonons, permittivity and Born charges with their ground state (22 atoms, 36 k-points, 144-point k-mesh for the field's response in a reduced basis): 8.2 min on 16 vCPUs (AMD EPYC).", "Our DFT code, r²SCAN DFPT Raman tensors and χ⁽²⁾ with their ground state (22 atoms, 3×3×3 k-mesh, 4×4×4 k-mesh for the field's response in a reduced basis): 11 min on 16 vCPUs (AMD EPYC).", "Together these used 5.1 vCPU-hours."]}}